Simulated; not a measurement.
{"formula": "C12H16B2Mg", "space_group": "P2_1/c", "property": "effective masses", "method": {"name": "r²SCAN+rVV10 without spin–orbit coupling or phonons, as the bare bands' conductivity masses, averaged over each edge's carriers at 300 K", "program": "The DFT code and BoltzTraP2 26.3.1"}, "notes": ["A carrier's mass is the harmonic mean over directions.", "The distance to the next band is the least at one k-point, among the states within 0.1 eV of the edge.", "Coordinates of k are in the reciprocal axes of the conventional cell.", "The remaining notes are on the crystal's structure and ground state.", "In a crystal of molecules, the gap in r²SCAN+rVV10 was typically 35 to 45% narrower than by G₀W₀ in our tests."], "structure": {"cell": {"a": 6.411, "b": 8.165, "c": 11.44, "beta": 101.41}, "sites": [["Mg", "2a", 0, 0, 0], ["B", "4e", 0.2098, 0.2437, 0.9802], ["C", "4e", 0.0249, 0.7138, 0.0272], ["C", "4e", 0.0709, 0.0532, 0.8043], ["C", "4e", 0.1393, 0.6056, 0.7], ["C", "4e", 0.1847, 0.7207, 0.6168], ["C", "4e", 0.2416, 0.112, 0.8906], ["C", "4e", 0.3954, 0.1851, 0.5795], ["H", "4e", 0.0973, 0.5388, 0.2402], ["H", "4e", 0.078, 0.6293, 0.9655], ["H", "4e", 0.2672, 0.5554, 0.7664], ["H", "4e", 0.35, 0.7556, 0.6222], ["H", "4e", 0.3964, 0.0584, 0.8882], ["H", "4e", 0.372, 0.2158, 0.6693], ["H", "4e", 0.4001, 0.051, 0.5766], ["H", "4e", 0.5531, 0.2299, 0.5722]], "relaxed_in": "r²SCAN+rVV10", "starting_structure": "a measured one from the Crystallography Open Database"}, "values": {"electron_mass_mₑ": 5.4, "electron_masses_by_direction_mₑ": {"along b": 2.2, "at 2° from the normal to the bc plane": 13, "at 2° from c": 38}, "electron_density_of_states_mass_mₑ": 7.7, "effective_density_of_conduction_states_at_300_K_per_cm3": 5.4e+20, "conduction_bottom_at": "near k = (0.2, 0, −0.56)", "distance_to_the_next_conduction_band_eV": 0.0, "hole_mass_mₑ": 6.4, "hole_masses_by_direction_mₑ": {"at 2° from the normal to the ab plane": 4.0, "at 2° from a": 7.5, "along b": 12}, "hole_density_of_states_mass_mₑ": 5.9, "effective_density_of_valence_states_at_300_K_per_cm3": 3.6e+20, "valence_top_at": "zone-boundary point k = (0.5, 0, 0)", "distance_to_the_next_valence_band_eV": 0.0}, "ground_state": {"method": "r²SCAN+rVV10", "program": "dft", "energy_above_hull_meV_per_atom": 109, "magnetic_order": "none"}, "notes_on_the_results": {"notes": ["The remaining notes are on the crystal's structure and ground state.", "Its volume ends 8% smaller than in the measured structure from which it began. The calculation leaves out thermal and zero-point expansion."], "on_the_method": {"known_error": "We have no test on crystals of molecules or on bands as narrow as its electrons' and holes', whose masses depend strongly on the functional, and whose real carriers often hop as small polarons."}}, "run_times": {"this_property": ["r²SCAN+rVV10 single point with band energies, 7 runs (62 atoms, 16 k-points): from 6 s (bands at 5 k-points) to 61 s (bands at 320 k-points) on 16 vCPUs, summing to 2.8 min.", "BoltzTraP2, band interpolation and Boltzmann transport (62 atoms, 5 bands, 338 irreducible k-points): 8 s on 4 vCPUs (Intel Xeon).", "Together these used 45 vCPU-minutes."]}}